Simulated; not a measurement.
{"material": "RhSb on SiGe(001)", "family": "metallic compounds on silicon and germanium", "design": {"semiconductor": "SiGe", "face": "(001)", "contact": "RhSb"}, "name": "RhSb on SiGe(001)", "semiconductor": "SiGe", "semiconductor_face": "(001)", "contact": "RhSb", "contact_structure": "relaxed from COD 9009911", "contact_space_group": "Pnma", "spin": "none, so any magnetic order is left out", "terminating_element": null, "segregated_element": null, "method": "Periodic cells of alternating semiconductor and contact, each with two interfaces and its own orientation of the contact, which takes the strain. The learned potential PET-MAD chose each cell's endings and arrangement. Our DFT code then relaxed all but the semiconductor's middle in r²SCAN (PAW, 480 eV). A barrier joins r²SCAN's Fermi level to the bulk's HSE06 band edges through the electrostatic potential in that middle, with spin–orbit coupling in the valence edge. It and the interface energy are means of the cell's two interfaces. The interface energy is against the bulk semiconductor and the strained contact, whose strain energy is the learned potential's, at the chemical potentials given, which are in the middle of any range that is left free, and against the pure element for any added atoms. That with no reservoir has each cell at the potentials that favour it least, of those that the two crystals allow. A relaxation has settled once its forces are under 0.12 eV/Å and the next step promises under 0.03 eV, or once they are under 0.35 eV/Å and two steps have gained under 0.03 eV.", "check_against_measurements": {"summary": "This method failed its comparison with measurements on such contacts. Against published barriers of 12 compound contacts on Si and Ge, half of them sputtered nitrides and most with one reading, it was 0.30 eV off (root mean square). The difference between two contacts was 0.36 eV off, which is worse than the 0.26 eV of predicting none, and had the right sign in only 7 of 18 pairs that differ by 0.2 eV or more. Three of the nitrides, including the worst miss, had an amorphous layer at the interface, which the calculation lacks, but it fails without them too. SiGe and interface energies are unchecked. So these values are this method's, and aren't known to be a real contact's.", "properties": {}}, "notes": ["every interface is clean and at 0 K; the search lets the outer 3 to 4 Å of each crystal mix, which for a reactive metal can take up most or all of the contact, as that may be only 11 Å thick", "the search is short and can miss the lowest arrangement, and the barriers have no image lowering or band bending", "the k-mesh is shifted to leave out the zone's centre, so states at a band's very edge aren't sampled; a negative barrier means that the Fermi level lies in the band, and its size is rough", "VASP supplied the band edges' small steps from the k-mesh to the true extrema, and the spin–orbit shift", "SiGe is an ordered crystal, which stands for the alloy with equal parts"], "caution": "Some of these results are doubtful; see the notes after them.", "electron_barrier_eV": 0.73, "hole_barrier_eV": 0.3, "hse06_band_gap_eV": 1.03, "interface_energy_J_per_m2": 0.55, "interface_energy_with_no_reservoir_J_per_m2": 0.85, "values_are": "means over the cells", "cells_without_a_result": 0, "barrier_standard_error_eV": 0.08, "barrier_standard_error_is": "from the 0.14 eV by which such a contact's cells usually scatter", "chemical_potentials_against_the_elements_eV": {"Si": 0.01, "Ge": 0.01, "Rh": -0.52, "Sb": -0.52}, "cells": [{"contact_face": "(011)", "contact_strains_percent": [4.8, -1.9], "area_angstrom2": 92.2, "formula": "Ge58Rh32Sb26Si56", "electron_barrier_eV": 0.74, "hole_barrier_eV": 0.3, "interface_energy_J_per_m2": 0.43, "k_mesh": [4, 2, 1], "largest_force_eV_per_angstrom": 0.096, "relaxation_settled": true, "thickest_mixed_layer_angstrom": 0.4, "contact_atoms": 58, "contact_atoms_over_3.6_angstrom_from_the_semiconductors": 26, "structure_from_the_learned_potential": {"lattice_angstrom": [[7.841, 0.0, 0.0], [0.0, 11.762, 0.0], [-3.705, -1.0, 38.101]], "species": ["Sb", "Sb", "Sb", "Sb", "Rh", "Rh", "Rh", "Rh", "Rh", "Rh", "Ge", "Si", "Rh", "Rh", "Sb", "Sb", "Ge", "Ge", "Ge", "Ge", "Ge", "Ge", "Si", "Si", "Si", "Si", "Si", "Si", "Ge", "Ge", "Ge", "Ge", "Ge", "Ge", "Si", "Si", "Si", "Si", "Si", "Si", "Ge", "Ge", "Ge", "Ge", "Ge", "Ge", "Si", "Si", "Si", "Si", "Si", "Si", "Ge", "Ge", "Ge", "Ge", "Ge", "Ge", "Si", "Si", "Si", "Si", "Si", "Si", "Ge", "Ge", "Ge", "Ge", "Ge", "Ge", "Si", "Si", "Si", "Si", "Si", "Si", "Ge", "Ge", "Ge", "Ge", "Ge", "Ge", "Si", "Si", "Si", "Si", "Si", "Si", "Ge", "Ge", "Ge", "Ge", "Ge", "Ge", "Si", "Si", "Si", "Si", "Si", "Si", "Ge", "Ge", "Ge", "Ge", "Ge", "Ge", "Si", "Si", "Si", "Si", "Si", "Si", "Ge", "Ge", "Ge", "Ge", "Ge", "Ge", "Si", "Si", "Si", "Si", "Si", "Si", "Si", "Ge", "Rh", "Rh", "Ge", "Ge", "Rh", "Rh", "Rh", "Rh", "Rh", "Rh", "Sb", "Sb", "Sb", "Sb", "Sb", "Sb", "Sb", "Sb", "Rh", "Rh", "Rh", "Rh", "Rh", "Rh", "Rh", "Rh", "Sb", "Sb", "Sb", "Sb", "Sb", "Sb", "Sb", "Sb", "Rh", "Rh", "Rh", "Rh", "Rh", "Rh", "Rh", "Rh", "Sb", "Sb", "Sb", "Sb"], "cartesian_positions_angstrom": [[3.884, 6.924, -16.567], [0.038, 6.612, -16.555], [3.956, 1.22, -16.519], [-0.038, 0.92, -16.527], [6.023, 8.31, -15.683], [2.108, 11.287, -15.672], [1.832, 8.278, -15.515], [5.74, 11.314, -15.501], [1.801, 2.508, -15.104], [5.87, 5.34, -15.121], [3.919, 3.824, -14.926], [7.838, 4.046, -14.866], [6.035, 2.454, -14.896], [1.951, 5.396, -14.892], [3.931, 9.626, -14.472], [0.011, 9.954, -14.472], [5.899, 7.245, -13.408], [1.966, 0.601, -13.403], [1.931, 7.257, -13.26], [5.881, 0.596, -13.26], [5.906, 3.977, -12.953], [1.94, 3.876, -12.948], [3.942, 7.752, -11.995], [0.027, 0.095, -11.976], [3.897, 0.14, -11.951], [7.807, 7.731, -11.941], [3.925, 3.924, -11.619], [7.844, 3.934, -11.574], [3.921, 9.811, -10.63], [7.842, 9.807, -10.613], [3.926, 5.95, -10.359], [7.839, 5.951, -10.316], [3.919, 1.92, -10.328], [7.846, 1.896, -10.343], [5.878, 9.81, -9.166], [1.965, 9.801, -9.163], [1.973, 5.916, -8.973], [5.871, 5.897, -8.966], [5.886, 1.936, -8.971], [1.957, 1.956, -8.965], [5.878, 7.895, -7.659], [1.961, 11.717, -7.66], [1.966, 7.899, -7.651], [5.88, 11.71, -7.651], [5.881, 3.917, -7.606], [1.961, 3.934, -7.606], [3.918, -0.019, -6.255], [3.92, 3.921, -6.227], [3.923, 7.863, -6.253], [0.002, -0.019, -6.256], [-0.0, 3.923, -6.228], [-0.001, 7.862, -6.259], [3.921, 1.96, -4.852], [3.921, 5.881, -4.852], [3.921, 9.802, -4.852], [0.0, 1.96, -4.852], [0.0, 5.881, -4.852], [0.0, 9.802, -4.852], [5.881, 9.802, -3.465], [5.881, 1.96, -3.465], [5.881, 5.881, -3.465], [1.96, 9.802, -3.465], [1.96, 1.96, -3.465], [1.96, 5.881, -3.465], [5.881, 0.0, -2.079], [5.881, 3.921, -2.079], [5.881, 7.841, -2.079], [1.96, 0.0, -2.079], [1.96, 3.921, -2.079], [1.96, 7.841, -2.079], [0.0, 7.841, -0.693], [0.0, 0.0, -0.693], [0.0, 3.921, -0.693], [3.921, 7.841, -0.693], [3.921, 0.0, -0.693], [3.921, 3.921, -0.693], [0.0, 9.802, 0.693], [0.0, 1.96, 0.693], [0.0, 5.881, 0.693], [3.921, 9.802, 0.693], [3.921, 1.96, 0.693], [3.921, 5.881, 0.693], [1.96, 5.881, 2.079], [1.96, 9.802, 2.079], [1.96, 1.96, 2.079], [5.881, 5.881, 2.079], [5.881, 9.802, 2.079], [5.881, 1.96, 2.079], [1.96, 7.841, 3.465], [1.96, 0.0, 3.465], [1.96, 3.921, 3.465], [5.881, 7.841, 3.465], [5.881, 0.0, 3.465], [5.881, 3.921, 3.465], [3.921, 3.921, 4.852], [3.921, 7.841, 4.852], [3.921, 0.0, 4.852], [7.841, 3.921, 4.852], [7.841, 7.841, 4.852], [7.841, 0.0, 4.852], [3.916, 5.884, 6.348], [3.919, 9.788, 6.201], [3.918, 1.964, 6.192], [7.845, 5.875, 6.348], [7.843, 9.795, 6.193], [7.844, 1.971, 6.2], [5.886, 9.736, 7.556], [1.966, 2.01, 7.562], [5.875, 2.02, 7.554], [1.954, 9.741, 7.563], [5.881, 5.877, 7.817], [1.958, 5.884, 7.834], [5.89, 11.759, 8.784], [1.969, 11.754, 8.811], [5.911, 7.947, 9.145], [1.988, 3.793, 9.151], [5.848, 3.801, 9.147], [1.932, 7.965, 9.168], [3.944, 0.011, 10.195], [7.833, 11.745, 10.197], [3.936, 8.386, 10.462], [7.834, 3.371, 10.456], [7.825, 8.393, 10.611], [3.921, 3.356, 10.606], [5.889, 11.823, 11.839], [1.97, -0.097, 11.955], [4.028, 10.211, 11.976], [7.81, 1.548, 11.972], [1.952, 5.906, 12.154], [5.871, 5.834, 12.16], [-0.106, 10.286, 12.148], [3.958, 1.464, 12.143], [0.011, 4.474, 12.531], [3.933, 7.275, 12.536], [3.879, 4.424, 12.719], [7.809, 7.32, 12.72], [2.007, 8.822, 13.64], [5.921, 2.886, 13.602], [5.842, 8.956, 13.647], [1.92, 2.768, 13.605], [3.943, 0.219, 14.743], [-0.004, 11.477, 14.746], [0.037, 5.567, 14.976], [3.958, 6.158, 14.973], [2.198, 10.264, 15.856], [2.296, 4.342, 15.818], [6.211, 7.369, 15.866], [6.134, 1.461, 15.834], [5.648, 4.405, 16.073], [5.661, 10.298, 16.003], [1.73, 7.311, 16.09], [1.737, 1.42, 15.947], [3.952, 8.591, 17.052], [3.952, 2.621, 17.009], [0.037, 9.104, 17.044], [0.037, 3.108, 17.03], [2.113, 5.587, 18.166], [2.105, 11.545, 18.17], [6.028, 6.069, 18.177], [6.04, 0.239, 18.177], [4.326, 10.254, 19.138], [4.315, 4.345, 19.182], [0.405, 7.354, 19.109], [0.398, 1.48, 19.238], [7.799, 4.402, 19.343], [7.738, 10.321, 19.405], [3.81, 7.293, 19.376], [3.867, 1.414, 19.364], [6.042, 8.558, 20.31], [6.032, 2.679, 20.437], [2.114, 9.044, 20.312], [2.144, 3.16, 20.434]]}, "structure_relaxed_in_r2scan": {"lattice_angstrom": [[7.841, 0.0, 0.0], [0.0, 11.762, 0.0], [-3.83, -1.02, 38.102]], "species": ["Sb", "Sb", "Sb", "Sb", "Rh", "Rh", "Rh", "Rh", "Rh", "Rh", "Ge", "Si", "Rh", "Rh", "Sb", "Sb", "Ge", "Ge", "Ge", "Ge", "Ge", "Ge", "Si", "Si", "Si", "Si", "Si", "Si", "Ge", "Ge", "Ge", "Ge", "Ge", "Ge", "Si", "Si", "Si", "Si", "Si", "Si", "Ge", "Ge", "Ge", "Ge", "Ge", "Ge", "Si", "Si", "Si", "Si", "Si", "Si", "Ge", "Ge", "Ge", "Ge", "Ge", "Ge", "Si", "Si", "Si", "Si", "Si", "Si", "Ge", "Ge", "Ge", "Ge", "Ge", "Ge", "Si", "Si", "Si", "Si", "Si", "Si", "Ge", "Ge", "Ge", "Ge", "Ge", "Ge", "Si", "Si", "Si", "Si", "Si", "Si", "Ge", "Ge", "Ge", "Ge", "Ge", "Ge", "Si", "Si", "Si", "Si", "Si", "Si", "Ge", "Ge", "Ge", "Ge", "Ge", "Ge", "Si", "Si", "Si", "Si", "Si", "Si", "Ge", "Ge", "Ge", "Ge", "Ge", "Ge", "Si", "Si", "Si", "Si", "Si", "Si", "Si", "Ge", "Rh", "Rh", "Ge", "Ge", "Rh", "Rh", "Rh", "Rh", "Rh", "Rh", "Sb", "Sb", "Sb", "Sb", "Sb", "Sb", "Sb", "Sb", "Rh", "Rh", "Rh", "Rh", "Rh", "Rh", "Rh", "Rh", "Sb", "Sb", "Sb", "Sb", "Sb", "Sb", "Sb", "Sb", "Rh", "Rh", "Rh", "Rh", "Rh", "Rh", "Rh", "Rh", "Sb", "Sb", "Sb", "Sb"], "cartesian_positions_angstrom": [[3.892, 6.968, -16.583], [0.076, 6.606, -16.556], [3.994, 1.259, -16.521], [-0.038, 0.929, -16.52], [6.052, 8.275, -15.704], [2.142, 11.347, -15.69], [1.838, 8.272, -15.527], [5.733, 11.322, -15.519], [1.812, 2.509, -15.128], [5.878, 5.341, -15.143], [3.928, 3.825, -14.918], [7.84, 4.04, -14.865], [6.024, 2.472, -14.844], [1.944, 5.363, -14.85], [3.946, 9.649, -14.484], [0.029, 9.951, -14.496], [5.895, 7.213, -13.409], [1.956, 0.636, -13.4], [1.93, 7.245, -13.259], [5.871, 0.594, -13.255], [5.898, 4.034, -12.94], [1.932, 3.813, -12.935], [3.939, 7.722, -11.993], [0.02, 0.108, -11.974], [3.888, 0.122, -11.954], [7.806, 7.729, -11.945], [3.915, 3.915, -11.595], [7.835, 3.93, -11.55], [3.917, 9.79, -10.625], [7.837, 9.809, -10.612], [3.912, 5.944, -10.345], [7.838, 5.953, -10.311], [3.918, 1.901, -10.326], [7.832, 1.891, -10.329], [5.874, 9.807, -9.159], [1.96, 9.796, -9.16], [1.964, 5.914, -8.956], [5.867, 5.882, -8.962], [5.877, 1.93, -8.955], [1.954, 1.962, -8.961], [5.876, 7.886, -7.662], [1.96, 11.718, -7.664], [1.962, 7.899, -7.644], [5.878, 11.706, -7.644], [5.877, 3.911, -7.599], [1.958, 3.933, -7.599], [3.915, -0.02, -6.253], [3.918, 3.92, -6.223], [3.923, 7.862, -6.252], [0.002, -0.021, -6.255], [-0.002, 3.921, -6.224], [-0.005, 7.86, -6.255], [3.921, 1.96, -4.852], [3.921, 5.881, -4.852], [3.921, 9.802, -4.852], [0.0, 1.96, -4.852], [0.0, 5.881, -4.852], [0.0, 9.802, -4.852], [5.881, 9.802, -3.465], [5.881, 1.96, -3.465], [5.881, 5.881, -3.465], [1.96, 9.802, -3.465], [1.96, 1.96, -3.465], [1.96, 5.881, -3.465], [5.881, 0.0, -2.079], [5.881, 3.921, -2.079], [5.881, 7.841, -2.079], [1.96, 0.0, -2.079], [1.96, 3.921, -2.079], [1.96, 7.841, -2.079], [0.0, 7.841, -0.693], [0.0, 0.0, -0.693], [0.0, 3.921, -0.693], [3.921, 7.841, -0.693], [3.921, 0.0, -0.693], [3.921, 3.921, -0.693], [0.0, 9.802, 0.693], [0.0, 1.96, 0.693], [0.0, 5.881, 0.693], [3.921, 9.802, 0.693], [3.921, 1.96, 0.693], [3.921, 5.881, 0.693], [1.96, 5.881, 2.079], [1.96, 9.802, 2.079], [1.96, 1.96, 2.079], [5.881, 5.881, 2.079], [5.881, 9.802, 2.079], [5.881, 1.96, 2.079], [1.96, 7.841, 3.465], [1.96, 0.0, 3.465], [1.96, 3.921, 3.465], [5.881, 7.841, 3.465], [5.881, 0.0, 3.465], [5.881, 3.921, 3.465], [3.921, 3.921, 4.852], [3.921, 7.841, 4.852], [3.921, 0.0, 4.852], [7.841, 3.921, 4.852], [7.841, 7.841, 4.852], [7.841, 0.0, 4.852], [3.926, 5.888, 6.347], [3.928, 9.786, 6.196], [3.927, 1.964, 6.192], [7.853, 5.877, 6.347], [7.851, 9.797, 6.195], [7.851, 1.976, 6.194], [5.891, 9.732, 7.552], [1.972, 2.023, 7.553], [5.888, 2.022, 7.545], [1.969, 9.743, 7.557], [5.892, 5.879, 7.808], [1.971, 5.891, 7.825], [5.898, 11.761, 8.77], [1.982, 11.764, 8.792], [5.919, 7.944, 9.153], [1.999, 3.807, 9.152], [5.866, 3.809, 9.146], [1.95, 7.972, 9.177], [3.957, 0.063, 10.188], [7.849, 11.704, 10.185], [3.954, 8.406, 10.478], [7.85, 3.365, 10.454], [7.838, 8.423, 10.604], [3.939, 3.338, 10.587], [5.914, 11.845, 11.84], [1.996, -0.1, 11.963], [4.061, 10.263, 11.955], [7.849, 1.518, 11.944], [1.969, 5.91, 12.117], [5.886, 5.823, 12.124], [-0.079, 10.296, 12.163], [3.979, 1.485, 12.153], [0.035, 4.491, 12.541], [3.957, 7.254, 12.559], [3.895, 4.397, 12.71], [7.824, 7.348, 12.716], [2.033, 8.78, 13.666], [5.957, 2.893, 13.597], [5.842, 8.935, 13.636], [1.923, 2.784, 13.599], [3.958, 0.175, 14.732], [0.012, 11.522, 14.74], [0.044, 5.596, 14.966], [3.97, 6.119, 14.975], [2.191, 10.252, 15.879], [2.264, 4.347, 15.873], [6.181, 7.365, 15.92], [6.13, 1.47, 15.846], [5.702, 4.408, 16.149], [5.699, 10.279, 15.994], [1.766, 7.309, 16.14], [1.776, 1.424, 15.943], [3.966, 8.598, 17.059], [3.96, 2.606, 16.998], [0.042, 9.123, 17.044], [0.051, 3.088, 17.027], [2.044, 5.574, 18.202], [2.03, 11.563, 18.171], [5.949, 6.062, 18.209], [5.973, 0.219, 18.179], [4.221, 10.255, 19.129], [4.214, 4.339, 19.176], [0.308, 7.354, 19.061], [0.279, 1.487, 19.216], [7.73, 4.395, 19.334], [7.692, 10.322, 19.424], [3.754, 7.289, 19.37], [3.812, 1.406, 19.348], [5.963, 8.576, 20.33], [5.944, 2.712, 20.435], [2.033, 9.012, 20.326], [2.054, 3.112, 20.423]]}}, {"contact_face": "(001)", "contact_strains_percent": [1.0, -1.9], "area_angstrom2": 92.2, "formula": "Ge55Rh51Sb40Si58", "electron_barrier_eV": 0.7, "hole_barrier_eV": 0.33, "interface_energy_J_per_m2": 0.44, "rough_electron_barriers_at_the_semiconductors_upper_and_lower_faces_from_the_field_in_its_middle_eV": [0.82, 0.59], "depth_of_the_deepest_atom_whose_bonding_differs_from_the_bulks_angstrom": 4.2, "k_mesh": [4, 2, 1], "largest_force_eV_per_angstrom": 0.106, "relaxation_settled": true, "thickest_mixed_layer_angstrom": 2.4, "contact_atoms": 91, "contact_atoms_over_3.6_angstrom_from_the_semiconductors": 58, "structure_from_the_learned_potential": {"lattice_angstrom": [[7.841, 0.0, 0.0], [0.0, 11.762, 0.0], [-3.871, -5.743, 44.054]], "species": ["Rh", "Rh", "Rh", "Rh", "Sb", "Sb", "Sb", "Sb", "Sb", "Sb", "Sb", "Sb", "Rh", "Rh", "Rh", "Rh", "Rh", "Rh", "Rh", "Si", "Si", "Si", "Si", "Rh", "Rh", "Ge", "Ge", "Rh", "Ge", "Ge", "Ge", "Ge", "Si", "Si", "Si", "Si", "Si", "Si", "Ge", "Ge", "Ge", "Ge", "Ge", "Ge", "Si", "Si", "Si", "Si", "Si", "Si", "Ge", "Ge", "Ge", "Ge", "Ge", "Ge", "Si", "Si", "Si", "Si", "Si", "Si", "Ge", "Ge", "Ge", "Ge", "Ge", "Ge", "Si", "Si", "Si", "Si", "Si", "Si", "Ge", "Ge", "Ge", "Ge", "Ge", "Ge", "Si", "Si", "Si", "Si", "Si", "Si", "Ge", "Ge", "Ge", "Ge", "Ge", "Ge", "Si", "Si", "Si", "Si", "Si", "Si", "Ge", "Ge", "Ge", "Ge", "Ge", "Ge", "Si", "Si", "Si", "Si", "Si", "Si", "Ge", "Ge", "Ge", "Ge", "Ge", "Ge", "Si", "Si", "Si", "Si", "Si", "Si", "Ge", "Ge", "Ge", "Ge", "Ge", "Ge", "Ge", "Si", "Si", "Rh", "Si", "Si", "Si", "Si", "Rh", "Rh", "Rh", "Rh", "Rh", "Rh", "Rh", "Rh", "Sb", "Sb", "Sb", "Sb", "Sb", "Sb", "Sb", "Sb", "Rh", "Rh", "Rh", "Rh", "Rh", "Rh", "Rh", "Rh", "Sb", "Sb", "Sb", "Sb", "Sb", "Sb", "Sb", "Sb", "Rh", "Rh", "Rh", "Rh", "Rh", "Rh", "Rh", "Rh", "Sb", "Sb", "Sb", "Sb", "Sb", "Sb", "Sb", "Sb", "Rh", "Rh", "Rh", "Rh", "Rh", "Rh", "Rh", "Rh", "Sb", "Sb", "Sb", "Sb", "Sb", "Sb", "Sb", "Sb", "Rh", "Rh", "Rh", "Rh"], "cartesian_positions_angstrom": [[1.914, 10.38, -15.978], [1.912, 4.476, -15.931], [5.907, 4.468, -15.895], [5.882, 10.352, -15.837], [0.013, 6.24, -15.19], [3.882, 0.245, -15.131], [-0.005, 0.33, -15.125], [3.888, 6.055, -15.06], [1.948, 8.677, -13.959], [5.867, 8.477, -13.942], [1.999, 2.819, -13.915], [5.823, 2.893, -13.757], [0.055, 4.586, -13.26], [7.492, 10.321, -13.015], [4.282, 10.315, -12.965], [3.835, 1.352, -12.692], [0.061, 1.372, -12.661], [3.879, 7.144, -12.566], [0.015, 7.309, -12.403], [5.883, 0.149, -12.375], [5.943, 5.701, -12.358], [1.96, 5.667, -12.348], [1.947, 11.762, -12.166], [4.032, 4.291, -12.029], [1.95, 9.618, -11.457], [4.182, 9.071, -10.781], [7.531, 9.211, -10.774], [1.525, 4.158, -10.627], [3.884, 2.36, -10.464], [7.817, 2.267, -10.423], [7.785, 6.01, -10.316], [3.94, 6.042, -10.279], [1.968, 9.747, -9.156], [5.841, 9.649, -9.126], [5.848, 2.056, -9.084], [1.962, 2.024, -9.044], [1.958, 5.886, -8.94], [5.885, 5.874, -8.92], [5.866, 11.755, -7.786], [1.968, 11.723, -7.748], [1.946, 7.903, -7.628], [5.883, 7.835, -7.572], [1.968, 3.915, -7.556], [5.883, 3.9, -7.576], [3.925, -0.011, -6.309], [3.93, 3.924, -6.204], [3.904, 7.85, -6.231], [-0.012, -0.01, -6.321], [0.001, 3.923, -6.214], [0.006, 7.853, -6.223], [3.921, 1.96, -4.852], [3.921, 5.881, -4.852], [3.921, 9.802, -4.852], [0.0, 1.96, -4.852], [0.0, 5.881, -4.852], [0.0, 9.802, -4.852], [5.881, 9.802, -3.465], [5.881, 1.96, -3.465], [5.881, 5.881, -3.465], [1.96, 9.802, -3.465], [1.96, 1.96, -3.465], [1.96, 5.881, -3.465], [5.881, 0.0, -2.079], [5.881, 3.921, -2.079], [5.881, 7.841, -2.079], [1.96, 0.0, -2.079], [1.96, 3.921, -2.079], [1.96, 7.841, -2.079], [0.0, 7.841, -0.693], [0.0, 0.0, -0.693], [0.0, 3.921, -0.693], [3.921, 7.841, -0.693], [3.921, 0.0, -0.693], [3.921, 3.921, -0.693], [0.0, 9.802, 0.693], [0.0, 1.96, 0.693], [0.0, 5.881, 0.693], [3.921, 9.802, 0.693], [3.921, 1.96, 0.693], [3.921, 5.881, 0.693], [1.96, 5.881, 2.079], [1.96, 9.802, 2.079], [1.96, 1.96, 2.079], [5.881, 5.881, 2.079], [5.881, 9.802, 2.079], [5.881, 1.96, 2.079], [1.96, 7.841, 3.465], [1.96, 0.0, 3.465], [1.96, 3.921, 3.465], [5.881, 7.841, 3.465], [5.881, 0.0, 3.465], [5.881, 3.921, 3.465], [3.921, 3.921, 4.852], [3.921, 7.841, 4.852], [3.921, 0.0, 4.852], [7.841, 3.921, 4.852], [7.841, 7.841, 4.852], [7.841, 0.0, 4.852], [3.939, 5.873, 6.232], [3.922, 9.821, 6.26], [3.927, 1.944, 6.255], [7.805, 5.875, 6.221], [7.84, 9.825, 6.264], [7.841, 1.94, 6.263], [1.938, 5.861, 7.541], [1.97, 1.922, 7.644], [1.964, 9.857, 7.658], [5.881, 5.859, 7.679], [5.877, 1.896, 7.683], [5.877, 9.879, 7.688], [1.937, 7.809, 8.878], [1.926, 3.925, 8.928], [5.882, 7.89, 9.009], [5.874, 3.841, 9.064], [2.043, 0.025, 9.133], [5.918, 0.017, 9.244], [3.855, 7.852, 10.275], [0.043, 7.841, 10.331], [3.838, 3.911, 10.34], [0.038, 3.832, 10.405], [0.112, 11.761, 10.627], [3.972, 0.016, 10.804], [3.911, 5.904, 11.618], [0.019, 5.858, 11.637], [0.791, 9.624, 11.731], [3.287, 9.623, 11.776], [3.228, 2.132, 11.866], [0.708, 2.094, 12.015], [5.495, 0.058, 12.859], [5.885, 6.002, 12.968], [1.972, 5.931, 13.012], [7.823, 11.608, 13.052], [3.877, 9.023, 14.061], [3.953, 2.974, 14.068], [0.064, 9.28, 14.089], [0.022, 3.428, 14.184], [1.792, 1.834, 14.599], [6.025, 7.655, 14.637], [6.04, 1.729, 14.648], [1.862, 7.562, 14.688], [5.769, 4.535, 14.811], [5.725, 10.44, 14.875], [2.134, 4.583, 14.923], [2.037, 10.295, 15.18], [3.858, 0.442, 15.806], [0.059, 0.249, 15.864], [3.969, 6.361, 15.854], [7.839, 6.124, 15.892], [1.956, 2.848, 17.057], [5.936, 8.771, 17.081], [5.929, 2.849, 17.074], [1.969, 8.693, 17.162], [3.946, 4.533, 17.783], [3.951, 10.429, 17.827], [0.038, 10.413, 17.931], [0.026, 4.51, 17.948], [0.033, 1.605, 18.453], [0.003, 7.464, 18.477], [3.938, 1.604, 18.383], [3.98, 7.484, 18.438], [2.003, 11.662, 19.183], [2.008, 5.772, 19.177], [5.898, 11.666, 19.17], [5.889, 5.754, 19.182], [0.03, 3.371, 20.378], [0.025, 9.265, 20.366], [3.948, 3.379, 20.313], [3.955, 9.28, 20.33], [1.994, 1.675, 21.084], [1.993, 7.556, 21.067], [5.904, 1.674, 21.084], [5.904, 7.553, 21.075], [1.999, 10.498, 21.697], [2.003, 4.612, 21.695], [5.903, 10.5, 21.696], [5.895, 4.609, 21.696], [0.03, 0.445, 22.428], [0.032, 6.323, 22.414], [3.951, 0.454, 22.431], [3.946, 6.334, 22.421], [1.992, 2.808, 23.588], [1.991, 8.693, 23.58], [5.911, 2.818, 23.598], [5.914, 8.698, 23.583], [0.042, 4.53, 24.308], [0.034, 10.413, 24.317], [3.937, 4.528, 24.304], [3.95, 10.407, 24.298], [0.036, 1.589, 24.946], [0.034, 7.475, 24.925], [3.95, 1.586, 24.943], [3.951, 7.466, 24.919], [1.995, 11.628, 25.671], [1.99, 5.76, 25.684], [5.91, 11.64, 25.664], [5.91, 5.764, 25.629], [0.048, 3.398, 26.837], [0.043, 9.265, 26.845], [3.934, 3.375, 26.821], [3.945, 9.225, 26.829], [1.956, 1.66, 27.575], [1.963, 7.532, 27.554], [5.956, 1.679, 27.563], [5.931, 7.545, 27.52]]}, "structure_relaxed_in_r2scan": {"lattice_angstrom": [[7.841, 0.0, 0.0], [0.0, 11.762, 0.0], [-3.88, -5.582, 44.027]], "species": ["Rh", "Rh", "Rh", "Rh", "Sb", "Sb", "Sb", "Sb", "Sb", "Sb", "Sb", "Sb", "Rh", "Rh", "Rh", "Rh", "Rh", "Rh", "Rh", "Si", "Si", "Si", "Si", "Rh", "Rh", "Ge", "Ge", "Rh", "Ge", "Ge", "Ge", "Ge", "Si", "Si", "Si", "Si", "Si", "Si", "Ge", "Ge", "Ge", "Ge", "Ge", "Ge", "Si", "Si", "Si", "Si", "Si", "Si", "Ge", "Ge", "Ge", "Ge", "Ge", "Ge", "Si", "Si", "Si", "Si", "Si", "Si", "Ge", "Ge", "Ge", "Ge", "Ge", "Ge", "Si", "Si", "Si", "Si", "Si", "Si", "Ge", "Ge", "Ge", "Ge", "Ge", "Ge", "Si", "Si", "Si", "Si", "Si", "Si", "Ge", "Ge", "Ge", "Ge", "Ge", "Ge", "Si", "Si", "Si", "Si", "Si", "Si", "Ge", "Ge", "Ge", "Ge", "Ge", "Ge", "Si", "Si", "Si", "Si", "Si", "Si", "Ge", "Ge", "Ge", "Ge", "Ge", "Ge", "Si", "Si", "Si", "Si", "Si", "Si", "Ge", "Ge", "Ge", "Ge", "Ge", "Ge", "Ge", "Si", "Si", "Rh", "Si", "Si", "Si", "Si", "Rh", "Rh", "Rh", "Rh", "Rh", "Rh", "Rh", "Rh", "Sb", "Sb", "Sb", "Sb", "Sb", "Sb", "Sb", "Sb", "Rh", "Rh", "Rh", "Rh", "Rh", "Rh", "Rh", "Rh", "Sb", "Sb", "Sb", "Sb", "Sb", "Sb", "Sb", "Sb", "Rh", "Rh", "Rh", "Rh", "Rh", "Rh", "Rh", "Rh", "Sb", "Sb", "Sb", "Sb", "Sb", "Sb", "Sb", "Sb", "Rh", "Rh", "Rh", "Rh", "Rh", "Rh", "Rh", "Rh", "Sb", "Sb", "Sb", "Sb", "Sb", "Sb", "Sb", "Sb", "Rh", "Rh", "Rh", "Rh"], "cartesian_positions_angstrom": [[1.958, 10.244, -15.923], [1.958, 4.334, -15.995], [5.876, 4.347, -15.976], [5.878, 10.24, -15.839], [0.017, 5.952, -15.114], [3.91, 0.296, -15.176], [0.007, 0.297, -15.176], [3.899, 5.952, -15.113], [1.959, 8.544, -13.953], [5.88, 8.364, -13.99], [1.957, 3.015, -13.72], [5.875, 3.075, -13.681], [-0.082, 4.189, -12.039], [7.635, 10.189, -13.166], [4.126, 10.19, -13.166], [3.919, 1.291, -12.721], [-0.002, 1.292, -12.72], [3.924, 7.009, -12.562], [-0.001, 7.009, -12.564], [5.881, -0.066, -12.483], [5.878, 5.592, -12.203], [1.956, 5.443, -12.2], [1.959, 11.924, -12.118], [3.989, 4.192, -12.024], [1.96, 9.768, -11.434], [4.181, 9.048, -10.903], [7.58, 9.046, -10.903], [1.935, 4.179, -10.102], [3.9, 2.265, -10.444], [7.866, 2.269, -10.444], [7.843, 6.026, -10.23], [3.919, 6.024, -10.228], [1.959, 9.843, -9.157], [5.88, 9.604, -9.222], [5.884, 2.007, -9.103], [1.966, 1.955, -9.059], [1.966, 6.067, -8.791], [5.881, 5.872, -8.897], [5.88, 11.704, -7.826], [1.959, 11.757, -7.695], [1.957, 8.049, -7.573], [5.879, 7.847, -7.59], [1.963, 3.951, -7.539], [5.884, 3.871, -7.602], [3.949, -0.019, -6.31], [3.939, 3.918, -6.216], [3.926, 7.865, -6.212], [-0.028, -0.02, -6.31], [-0.012, 3.918, -6.216], [-0.01, 7.865, -6.212], [3.921, 1.96, -4.852], [3.921, 5.881, -4.852], [3.921, 9.802, -4.852], [0.0, 1.96, -4.852], [0.0, 5.881, -4.852], [0.0, 9.802, -4.852], [5.881, 9.802, -3.465], [5.881, 1.96, -3.465], [5.881, 5.881, -3.465], [1.96, 9.802, -3.465], [1.96, 1.96, -3.465], [1.96, 5.881, -3.465], [5.881, 0.0, -2.079], [5.881, 3.921, -2.079], [5.881, 7.841, -2.079], [1.96, 0.0, -2.079], [1.96, 3.921, -2.079], [1.96, 7.841, -2.079], [0.0, 7.841, -0.693], [0.0, 0.0, -0.693], [0.0, 3.921, -0.693], [3.921, 7.841, -0.693], [3.921, 0.0, -0.693], [3.921, 3.921, -0.693], [0.0, 9.802, 0.693], [0.0, 1.96, 0.693], [0.0, 5.881, 0.693], [3.921, 9.802, 0.693], [3.921, 1.96, 0.693], [3.921, 5.881, 0.693], [1.96, 5.881, 2.079], [1.96, 9.802, 2.079], [1.96, 1.96, 2.079], [5.881, 5.881, 2.079], [5.881, 9.802, 2.079], [5.881, 1.96, 2.079], [1.96, 7.841, 3.465], [1.96, 0.0, 3.465], [1.96, 3.921, 3.465], [5.881, 7.841, 3.465], [5.881, 0.0, 3.465], [5.881, 3.921, 3.465], [3.921, 3.921, 4.852], [3.921, 7.841, 4.852], [3.921, 0.0, 4.852], [7.841, 3.921, 4.852], [7.841, 7.841, 4.852], [7.841, 0.0, 4.852], [3.945, 5.876, 6.234], [3.919, 9.821, 6.257], [3.929, 1.944, 6.25], [7.798, 5.877, 6.22], [7.831, 9.828, 6.266], [7.826, 1.939, 6.254], [1.939, 5.878, 7.529], [1.959, 1.934, 7.616], [1.959, 9.86, 7.652], [5.882, 5.86, 7.682], [5.874, 1.887, 7.68], [5.867, 9.863, 7.684], [1.952, 7.818, 8.893], [1.928, 3.937, 8.898], [5.881, 7.885, 9.016], [5.869, 3.836, 9.049], [2.005, 0.05, 9.119], [5.867, 0.0, 9.24], [3.868, 7.839, 10.306], [0.046, 7.836, 10.329], [3.83, 3.908, 10.327], [0.046, 3.875, 10.366], [0.075, 11.717, 10.583], [3.89, 0.021, 10.746], [3.922, 5.868, 11.647], [0.028, 5.863, 11.67], [0.782, 9.61, 11.764], [3.293, 9.642, 11.776], [3.248, 2.15, 11.899], [0.668, 2.188, 12.03], [5.575, -0.056, 12.934], [5.885, 5.974, 12.999], [1.994, 5.928, 13.047], [7.907, 11.722, 12.959], [3.922, 9.03, 14.044], [4.02, 3.028, 14.092], [0.092, 9.284, 14.107], [0.048, 3.471, 14.15], [1.893, 1.902, 14.561], [5.991, 7.591, 14.677], [6.139, 1.816, 14.603], [1.929, 7.558, 14.718], [5.815, 4.588, 14.949], [5.816, 10.368, 15.008], [2.08, 4.639, 15.026], [2.107, 10.277, 15.227], [3.91, 0.443, 15.739], [0.134, 0.275, 15.792], [3.974, 6.384, 15.896], [7.863, 6.249, 15.917], [1.974, 2.798, 17.028], [5.944, 8.72, 17.129], [5.955, 2.786, 17.049], [1.982, 8.695, 17.194], [3.967, 4.495, 17.738], [3.972, 10.45, 17.777], [0.031, 10.437, 17.873], [0.034, 4.506, 17.818], [0.056, 1.619, 18.466], [0.029, 7.467, 18.545], [3.951, 1.611, 18.374], [3.976, 7.476, 18.496], [2.019, 11.644, 19.138], [2.018, 5.736, 19.14], [5.904, 11.661, 19.122], [5.907, 5.734, 19.142], [0.042, 3.402, 20.331], [0.034, 9.307, 20.353], [3.963, 3.396, 20.276], [3.964, 9.31, 20.316], [2.009, 1.684, 21.016], [2.001, 7.538, 21.015], [5.918, 1.677, 21.02], [5.916, 7.541, 21.014], [2.004, 10.508, 21.689], [2.01, 4.6, 21.67], [5.916, 10.512, 21.684], [5.913, 4.594, 21.671], [0.043, 0.483, 22.372], [0.039, 6.343, 22.369], [3.959, 0.486, 22.38], [3.96, 6.348, 22.375], [2.002, 2.801, 23.554], [2.003, 8.685, 23.544], [5.918, 2.803, 23.559], [5.917, 8.693, 23.543], [0.042, 4.527, 24.248], [0.038, 10.441, 24.21], [3.956, 4.525, 24.248], [3.957, 10.443, 24.218], [0.04, 1.619, 24.919], [0.036, 7.477, 24.86], [3.959, 1.617, 24.924], [3.966, 7.477, 24.869], [1.996, 11.627, 25.609], [2.0, 5.726, 25.603], [5.922, 11.635, 25.609], [5.92, 5.724, 25.581], [0.053, 3.397, 26.834], [0.044, 9.254, 26.78], [3.944, 3.398, 26.835], [3.952, 9.256, 26.784], [1.998, 1.681, 27.508], [1.999, 7.524, 27.357], [5.92, 1.698, 27.505], [5.921, 7.522, 27.353]]}}, {"contact_face": "(010)", "contact_strains_percent": [3.4, -3.1], "area_angstrom2": 76.9, "formula": "Ge40Rh30Sb28Si40", "electron_barrier_eV": 0.76, "hole_barrier_eV": 0.27, "interface_energy_J_per_m2": 0.78, "k_mesh": [4, 4, 1], "largest_force_eV_per_angstrom": 0.11, "relaxation_settled": true, "thickest_mixed_layer_angstrom": 1.3, "contact_atoms": 58, "contact_atoms_over_3.6_angstrom_from_the_semiconductors": 37, "structure_from_the_learned_potential": {"lattice_angstrom": [[3.921, 7.841, 0.0], [-7.841, 3.921, 0.0], [4.118, -0.34, 36.272]], "species": ["Sb", "Sb", "Sb", "Rh", "Rh", "Rh", "Rh", "Sb", "Rh", "Rh", "Rh", "Sb", "Sb", "Sb", "Sb", "Rh", "Ge", "Si", "Ge", "Ge", "Ge", "Ge", "Rh", "Si", "Si", "Si", "Si", "Si", "Ge", "Ge", "Ge", "Ge", "Ge", "Si", "Si", "Si", "Si", "Si", "Ge", "Ge", "Ge", "Ge", "Ge", "Si", "Si", "Si", "Si", "Si", "Ge", "Ge", "Ge", "Ge", "Ge", "Si", "Si", "Si", "Si", "Si", "Ge", "Ge", "Ge", "Ge", "Ge", "Si", "Si", "Si", "Si", "Si", "Ge", "Ge", "Ge", "Ge", "Ge", "Si", "Si", "Si", "Si", "Si", "Ge", "Ge", "Ge", "Ge", "Ge", "Si", "Si", "Si", "Si", "Si", "Ge", "Ge", "Ge", "Ge", "Ge", "Si", "Rh", "Si", "Si", "Si", "Rh", "Rh", "Sb", "Rh", "Sb", "Rh", "Sb", "Sb", "Rh", "Sb", "Sb", "Rh", "Rh", "Sb", "Sb", "Rh", "Rh", "Rh", "Sb", "Sb", "Rh", "Rh", "Sb", "Sb", "Rh", "Rh", "Rh", "Rh", "Sb", "Sb", "Sb", "Sb", "Rh", "Rh", "Sb", "Sb", "Rh", "Rh", "Sb", "Sb"], "cartesian_positions_angstrom": [[-3.6, 7.932, -14.72], [0.028, 6.931, -14.693], [-5.827, 4.997, -14.654], [-0.292, 4.248, -14.633], [-2.259, 10.185, -14.604], [2.422, 5.926, -14.559], [-3.48, 3.94, -14.57], [-1.668, 1.983, -14.417], [-1.669, 7.781, -12.911], [0.428, 1.935, -12.858], [-4.302, 6.326, -12.751], [-1.941, 5.069, -12.704], [1.596, 4.238, -12.663], [3.561, 7.279, -12.502], [-4.516, 2.46, -12.478], [-2.074, 1.48, -11.533], [0.248, 7.572, -11.512], [-3.125, 7.587, -11.099], [-4.167, 5.161, -10.558], [0.004, 2.355, -10.498], [0.372, 5.39, -10.392], [-3.617, 9.757, -10.27], [-1.809, 4.085, -10.11], [-2.928, 1.94, -9.379], [-2.015, 6.334, -9.405], [-5.926, 5.845, -9.021], [-1.521, 9.888, -8.942], [2.188, 5.855, -8.912], [1.867, 7.968, -7.759], [-2.002, 3.851, -7.693], [-1.916, 7.904, -7.594], [-5.824, 7.797, -7.586], [-5.905, 3.948, -7.569], [0.028, 7.825, -6.229], [-3.909, 3.949, -6.251], [-3.886, 7.831, -6.22], [-0.085, 0.025, -6.285], [-0.023, 3.905, -6.283], [-3.921, 1.96, -4.852], [-3.921, 5.881, -4.852], [-3.921, 9.802, -4.852], [0.0, 1.96, -4.852], [0.0, 5.881, -4.852], [1.96, 5.881, -3.465], [-1.96, 1.96, -3.465], [-1.96, 5.881, -3.465], [-1.96, 9.802, -3.465], [-5.881, 5.881, -3.465], [1.96, 7.841, -2.079], [-1.96, 3.921, -2.079], [-1.96, 7.841, -2.079], [-5.881, 3.921, -2.079], [1.96, 3.921, -2.079], [-3.921, 7.841, -0.693], [0.0, 0.0, -0.693], [0.0, 3.921, -0.693], [0.0, 7.841, -0.693], [-3.921, 3.921, -0.693], [-3.921, 9.802, 0.693], [0.0, 1.96, 0.693], [0.0, 5.881, 0.693], [-3.921, 1.96, 0.693], [-3.921, 5.881, 0.693], [-1.96, 5.881, 2.079], [-1.96, 9.802, 2.079], [-5.881, 5.881, 2.079], [1.96, 5.881, 2.079], [-1.96, 1.96, 2.079], [-1.96, 7.841, 3.465], [-5.881, 3.921, 3.465], [1.96, 3.921, 3.465], [1.96, 7.841, 3.465], [-1.96, 3.921, 3.465], [0.0, 3.921, 4.852], [0.0, 7.841, 4.852], [-3.921, 3.921, 4.852], [-3.921, 7.841, 4.852], [0.0, 0.0, 4.852], [-0.002, 5.881, 6.224], [-3.871, 1.94, 6.252], [-3.969, 5.894, 6.238], [-3.875, 9.804, 6.271], [-0.042, 1.957, 6.241], [-1.982, 5.902, 7.586], [1.959, 5.87, 7.617], [-5.955, 5.855, 7.631], [-1.871, 9.817, 7.678], [-1.943, 1.914, 7.731], [-2.275, 3.97, 8.958], [1.896, 3.9, 8.97], [-1.87, 7.824, 9.01], [-5.64, 3.96, 9.085], [2.202, 7.74, 9.114], [-0.156, 4.2, 10.307], [-3.924, 7.844, 10.357], [-3.687, 10.344, 10.389], [0.179, 7.672, 10.419], [-4.125, 5.371, 10.7], [-2.278, 4.098, 11.43], [-6.026, 3.956, 11.588], [-3.981, 2.21, 11.698], [2.577, 7.487, 11.815], [-0.098, 1.999, 11.864], [-0.081, 5.93, 11.988], [2.251, 4.8, 12.111], [-2.23, 7.482, 12.264], [-2.066, 2.023, 13.72], [-5.346, 5.511, 13.838], [-3.729, 10.6, 13.864], [-1.383, 9.484, 13.89], [0.664, 3.604, 13.954], [-1.74, 4.684, 13.925], [0.627, 7.581, 13.951], [-4.075, 7.831, 14.09], [-6.127, 3.91, 15.838], [-0.242, 5.873, 15.858], [-0.158, 1.962, 15.836], [-2.103, 7.833, 15.891], [2.501, 7.535, 15.842], [-3.401, 5.516, 15.813], [-3.722, 2.831, 15.787], [2.129, 4.82, 15.922], [-2.101, 1.999, 17.768], [-4.048, 7.848, 17.787], [-1.309, 9.528, 17.804], [0.602, 3.608, 17.804], [-3.695, 10.575, 17.794], [-1.797, 4.688, 17.787], [0.565, 7.55, 17.777], [-5.328, 5.558, 17.803], [-6.098, 3.942, 19.818], [-0.224, 5.854, 19.682], [-0.193, 1.943, 19.753], [-2.114, 7.842, 19.724], [2.489, 7.483, 19.687], [-3.393, 5.549, 19.751], [-3.716, 2.855, 19.758], [2.161, 4.766, 19.731]]}, "structure_relaxed_in_r2scan": {"lattice_angstrom": [[3.921, 7.841, 0.0], [-7.841, 3.921, 0.0], [4.122, -0.368, 36.213]], "species": ["Sb", "Sb", "Sb", "Rh", "Rh", "Rh", "Rh", "Sb", "Rh", "Rh", "Rh", "Sb", "Sb", "Sb", "Sb", "Rh", "Ge", "Si", "Ge", "Ge", "Ge", "Ge", "Rh", "Si", "Si", "Si", "Si", "Si", "Ge", "Ge", "Ge", "Ge", "Ge", "Si", "Si", "Si", "Si", "Si", "Ge", "Ge", "Ge", "Ge", "Ge", "Si", "Si", "Si", "Si", "Si", "Ge", "Ge", "Ge", "Ge", "Ge", "Si", "Si", "Si", "Si", "Si", "Ge", "Ge", "Ge", "Ge", "Ge", "Si", "Si", "Si", "Si", "Si", "Ge", "Ge", "Ge", "Ge", "Ge", "Si", "Si", "Si", "Si", "Si", "Ge", "Ge", "Ge", "Ge", "Ge", "Si", "Si", "Si", "Si", "Si", "Ge", "Ge", "Ge", "Ge", "Ge", "Si", "Rh", "Si", "Si", "Si", "Rh", "Rh", "Sb", "Rh", "Sb", "Rh", "Sb", "Sb", "Rh", "Sb", "Sb", "Rh", "Rh", "Sb", "Sb", "Rh", "Rh", "Rh", "Sb", "Sb", "Rh", "Rh", "Sb", "Sb", "Rh", "Rh", "Rh", "Rh", "Sb", "Sb", "Sb", "Sb", "Rh", "Rh", "Sb", "Sb", "Rh", "Rh", "Sb", "Sb"], "cartesian_positions_angstrom": [[-3.602, 7.962, -14.689], [0.03, 6.954, -14.652], [-5.852, 5.003, -14.632], [-0.297, 4.272, -14.635], [-2.26, 10.2, -14.594], [2.428, 5.96, -14.546], [-3.506, 3.988, -14.596], [-1.704, 2.023, -14.371], [-1.66, 7.836, -12.87], [0.41, 1.961, -12.871], [-4.306, 6.321, -12.786], [-1.95, 5.102, -12.704], [1.591, 4.251, -12.648], [3.552, 7.31, -12.457], [-4.491, 2.491, -12.463], [-2.079, 1.513, -11.515], [0.221, 7.594, -11.422], [-3.182, 7.576, -11.1], [-4.249, 4.976, -10.683], [-0.014, 2.369, -10.484], [0.398, 5.384, -10.364], [-3.616, 9.758, -10.249], [-1.812, 4.15, -10.091], [-2.91, 1.939, -9.337], [-1.99, 6.367, -9.443], [-5.914, 5.822, -9.036], [-1.514, 9.88, -8.918], [2.202, 5.862, -8.888], [1.877, 7.972, -7.735], [-2.001, 3.801, -7.686], [-1.913, 7.886, -7.59], [-5.804, 7.786, -7.593], [-5.916, 3.945, -7.56], [0.029, 7.82, -6.222], [-3.92, 3.95, -6.244], [-3.883, 7.827, -6.212], [-0.08, 0.025, -6.268], [-0.003, 3.898, -6.285], [-3.921, 1.96, -4.852], [-3.921, 5.881, -4.852], [-3.921, 9.802, -4.852], [0.0, 1.96, -4.852], [0.0, 5.881, -4.852], [1.96, 5.881, -3.465], [-1.96, 1.96, -3.465], [-1.96, 5.881, -3.465], [-1.96, 9.802, -3.465], [-5.881, 5.881, -3.465], [1.96, 7.841, -2.079], [-1.96, 3.921, -2.079], [-1.96, 7.841, -2.079], [-5.881, 3.921, -2.079], [1.96, 3.921, -2.079], [-3.921, 7.841, -0.693], [0.0, 0.0, -0.693], [0.0, 3.921, -0.693], [0.0, 7.841, -0.693], [-3.921, 3.921, -0.693], [-3.921, 9.802, 0.693], [0.0, 1.96, 0.693], [0.0, 5.881, 0.693], [-3.921, 1.96, 0.693], [-3.921, 5.881, 0.693], [-1.96, 5.881, 2.079], [-1.96, 9.802, 2.079], [-5.881, 5.881, 2.079], [1.96, 5.881, 2.079], [-1.96, 1.96, 2.079], [-1.96, 7.841, 3.465], [-5.881, 3.921, 3.465], [1.96, 3.921, 3.465], [1.96, 7.841, 3.465], [-1.96, 3.921, 3.465], [0.0, 3.921, 4.852], [0.0, 7.841, 4.852], [-3.921, 3.921, 4.852], [-3.921, 7.841, 4.852], [0.0, 0.0, 4.852], [-0.006, 5.88, 6.227], [-3.877, 1.938, 6.245], [-3.97, 5.896, 6.228], [-3.884, 9.805, 6.269], [-0.042, 1.961, 6.239], [-1.994, 5.898, 7.579], [1.956, 5.868, 7.62], [-5.947, 5.857, 7.624], [-1.878, 9.802, 7.668], [-1.948, 1.913, 7.723], [-2.37, 3.964, 8.942], [1.921, 3.9, 8.97], [-1.896, 7.81, 9.002], [-5.582, 3.956, 9.064], [2.214, 7.749, 9.124], [-0.144, 4.282, 10.26], [-3.92, 7.824, 10.394], [-3.715, 10.341, 10.388], [0.155, 7.678, 10.4], [-4.105, 5.332, 10.751], [-2.206, 4.049, 11.407], [-6.072, 3.954, 11.591], [-3.999, 2.231, 11.724], [2.564, 7.483, 11.847], [-0.129, 2.018, 11.855], [-0.076, 5.936, 12.015], [2.243, 4.805, 12.108], [-2.199, 7.506, 12.282], [-2.095, 2.025, 13.741], [-5.347, 5.534, 13.803], [-3.723, 10.601, 13.863], [-1.397, 9.462, 13.953], [0.644, 3.614, 13.964], [-1.755, 4.709, 13.901], [0.65, 7.574, 13.972], [-4.071, 7.836, 14.09], [-6.109, 3.944, 15.819], [-0.235, 5.876, 15.875], [-0.155, 1.968, 15.815], [-2.112, 7.819, 15.903], [2.536, 7.526, 15.868], [-3.415, 5.535, 15.794], [-3.711, 2.844, 15.763], [2.143, 4.818, 15.912], [-2.106, 2.01, 17.746], [-4.069, 7.85, 17.795], [-1.294, 9.527, 17.757], [0.578, 3.601, 17.773], [-3.677, 10.574, 17.792], [-1.814, 4.696, 17.765], [0.576, 7.552, 17.757], [-5.336, 5.564, 17.786], [-6.085, 3.952, 19.797], [-0.221, 5.879, 19.638], [-0.178, 1.948, 19.721], [-2.105, 7.85, 19.692], [2.509, 7.49, 19.653], [-3.382, 5.535, 19.723], [-3.711, 2.852, 19.731], [2.16, 4.783, 19.718]]}}], "notes_on_the_results": {"notes": ["in 1 of its 3 cells the two crystals have mixed, so the interface isn't abrupt: the barrier there is that of the mixed layer found, and not of the contact's own crystal and face, and the interface energy includes the heat of that reaction, as far as this thin cell and short search let it go", "the search could add or remove atoms at the chemical potentials given, as if from a reservoir, and the interface energy includes what that gained; had the two crystals been their only source, with pure elements left over, the same cells would give 0.85 J/m², or less if those elements reacted in turn"]}, "run_times": ["structure search with the learned potential PET-MAD, 3 runs (138 to 204 atoms): 678 to 1,061 s each on 16 vCPUs (AMD EPYC).", "r²SCAN relaxation in our DFT code, 2 runs (138 to 172 atoms): 173 to 263 s each on 16 vCPUs (AMD EPYC, Intel Xeon).", "r²SCAN single point in our DFT code (172 atoms): 1,319 s on 16 vCPUs (Intel Xeon).", "r²SCAN relaxation in our DFT code (204 atoms): 427 s on 60 vCPUs (Intel Xeon).", "r²SCAN single point in our DFT code (204 atoms): 138 s on 60 vCPUs (Intel Xeon).", "r²SCAN single point in our DFT code (138 atoms): 248 s on 16 vCPUs (Intel Xeon)."]}